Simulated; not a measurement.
{"formula": "Hf2NbGe6", "space_group": "C222", "property": "Bader charges", "method": {"name": "r²SCAN, with Bader's analysis of the density", "program": "our DFT code", "known_error": "In our tests on over 100 crystals, our DFT code's and VASP's mean charges of an element differed by 0.01 e in the median, and by about 0.3 e at most, in perchlorates, where our DFT code's match a calculation with all the electrons."}, "notes": ["A Bader charge is not an oxidation state: in a salt it's usually smaller, and in an alloy it also counts how the atoms share the space.", "Our own script averages the atoms' charges, and gives any maximum of the density on a bond between two like atoms of a non-metal or metalloid to those atoms.", "Electrons between the atoms, as in an electride, count as an atom's unless the density has a maximum there.", "The values leave out spin–orbit coupling."], "structure": {"cell": {"a": 5.046, "b": 8.781, "c": 6.929}, "sites": [["Hf", "4k", 0.25, 0.25, 0.6655], ["Nb", "2a", 0, 0, 0], ["Ge", "4g", 0, 0.3339, 0], ["Ge", "8l", 0.2443, 0.4197, 0.3294]], "relaxed_in": "r²SCAN", "starting_structure": "a calculated one from the Alexandria database"}, "values": {"mean_charges_e": {"Hf": 1.42, "Nb": 0.95, "Ge": -0.63}, "mean_basin_volumes_Å3": {"Hf": 14.1, "Nb": 15.3, "Ge": 18.3}}, "ground_state": {"method": "r²SCAN", "program": "our DFT code", "energy_above_hull_meV_per_atom": 50, "magnetic_order": "none"}, "run_times": {"this_property": ["Our DFT code, r²SCAN single point with Bader charges (9 atoms, 600 k-points): 52 s on 4 vCPUs (AMD EPYC)."]}}